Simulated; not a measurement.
{"series": "Core levels after adsorption of WCl5 on Ru(0001)", "what_changes": "how the surface is ended", "about": "These values are gathered from the members' own records, and the series may have further members that aren't given here. A pair of members is compared in the methods that have both. The methods disagree on it if two put it in opposite orders, each by more than any stated margin, and it's otherwise too close to tell if one is within that margin. Signs are counted likewise. A percentage is null where the mean size is within the margin. Agreement between methods doesn't show that they're right.", "quantities": [{"quantity": "W 4f7/2 binding energy from the Fermi level, in eV", "methods_and_checks": ["Plane-wave PAW DFT in VASP 6.6.1, as the difference of total energies with and without a core hole, corrected on a surface for the hole's periodic images. Each functional takes the same structure, which r²SCAN+rVV10 in our DFT code relaxed, mostly from a learned potential's proposal. Each element's binding energies are tied to one measured line, so the functionals' agreement on their size shows little, and it's their changes between members that test them. The runs have a frozen core, and on our test molecules r²SCAN's 2p shifts of Al, Si, P and S were on average 6 to 7% larger than all-electron PySCF's, by up to 0.6 eV, and some metals' were off by as large a share or more. A small shift whose initial- and final-state parts nearly cancel can be off by a larger one. A member with unlike atoms of an element gives the sort that its note names. Unless the quantity names an element, that atom can be of another element from one member to the next, as the one that binds comes first. Outside metals each face has its own zero, its vacuum level, so a change of binding energy between faces includes that of their potentials, and spectra wouldn't show it as it stands. Members can differ in their site and coverage, and their own records have the known errors."], "members": [{"member": "bare Ru(0001)", "note": "4f7/2 of W in WCl5, bonded to 5 Cl, and to 3 Ru of the surface; its own record has a doubt; its sort is unchecked against measurements", "r²SCAN": 32.11, "RPBE": 32.02, "PBEsol": 32.0}, {"member": "Ru(0001), with a quarter layer of O in hcp hollows (2×2)", "note": "4f7/2 of W in WCl5, bonded to 5 Cl, and to O of the surface; its own record has a doubt; its sort is unchecked against measurements", "r²SCAN": 32.23, "RPBE": 32.31, "PBEsol": 32.34}], "agreement": {"margin": 0.1, "all methods": {"on_each_member's_sign": {"agree": 2, "disagree": 0}, "on_each_pair's_order": {"agree": 1, "disagree": 0}}, "RPBE against r²SCAN": {"on_each_member's_sign": {"agree": 2, "disagree": 0}, "on_each_pair's_order": {"agree": 1, "disagree": 0}, "mean_difference": -0.005, "mean_absolute_difference_as_percent_of_the_mean_size": 0.3, "mean_absolute_difference_in_changes_between_members_as_percent_of_their_mean_size": 141.7}, "PBEsol against r²SCAN": {"on_each_member's_sign": {"agree": 2, "disagree": 0}, "on_each_pair's_order": {"agree": 1, "disagree": 0}, "mean_difference": 0.0, "mean_absolute_difference_as_percent_of_the_mean_size": 0.3, "mean_absolute_difference_in_changes_between_members_as_percent_of_their_mean_size": 183.3}}}, {"quantity": "Cl 2p3/2 binding energy from the Fermi level, in eV", "methods_and_checks": ["Plane-wave PAW DFT in VASP 6.6.1, as the difference of total energies with and without a core hole, corrected on a surface for the hole's periodic images. Each functional takes the same structure, which r²SCAN+rVV10 in our DFT code relaxed, mostly from a learned potential's proposal. Each element's binding energies are tied to one measured line, so the functionals' agreement on their size shows little, and it's their changes between members that test them. The runs have a frozen core, and on our test molecules r²SCAN's 2p shifts of Al, Si, P and S were on average 6 to 7% larger than all-electron PySCF's, by up to 0.6 eV, and some metals' were off by as large a share or more. A small shift whose initial- and final-state parts nearly cancel can be off by a larger one. A member with unlike atoms of an element gives the sort that its note names. Unless the quantity names an element, that atom can be of another element from one member to the next, as the one that binds comes first. Outside metals each face has its own zero, its vacuum level, so a change of binding energy between faces includes that of their potentials, and spectra wouldn't show it as it stands. Members can differ in their site and coverage, and their own records have the known errors."], "members": [{"member": "bare Ru(0001)", "note": "2p3/2 of Cl in WCl5, bonded to W, and to 2 Ru of the surface; its sort is unchecked against measurements", "r²SCAN": 198.92, "RPBE": 199.01, "PBEsol": 199.07}, {"member": "Ru(0001), with a quarter layer of O in hcp hollows (2×2)", "note": "2p3/2 of Cl in WCl5, bonded to W, and to 2 Ru of the surface; its sort is unchecked against measurements", "r²SCAN": 198.88, "RPBE": 199.02, "PBEsol": 199.11}], "agreement": {"margin": 0.1, "all methods": {"on_each_member's_sign": {"agree": 2, "disagree": 0}, "on_each_pair's_order": {"agree": 0, "disagree": 0, "too_close_to_tell": 1}}, "RPBE against r²SCAN": {"on_each_member's_sign": {"agree": 2, "disagree": 0}, "on_each_pair's_order": {"agree": 0, "disagree": 0, "too_close_to_tell": 1}, "mean_difference": 0.115, "mean_absolute_difference_as_percent_of_the_mean_size": 0.1, "mean_absolute_difference_in_changes_between_members_as_percent_of_their_mean_size": null}, "PBEsol against r²SCAN": {"on_each_member's_sign": {"agree": 2, "disagree": 0}, "on_each_pair's_order": {"agree": 0, "disagree": 0, "too_close_to_tell": 1}, "mean_difference": 0.19, "mean_absolute_difference_as_percent_of_the_mean_size": 0.1, "mean_absolute_difference_in_changes_between_members_as_percent_of_their_mean_size": null}}}, {"quantity": "shift from the substrate's own line, of a surface atom that the species has changed, in eV", "methods_and_checks": ["Plane-wave PAW DFT in VASP 6.6.1, as the difference of total energies with and without a core hole, corrected on a surface for the hole's periodic images. Each functional takes the same structure, which r²SCAN+rVV10 in our DFT code relaxed, mostly from a learned potential's proposal. Each element's binding energies are tied to one measured line, so the functionals' agreement on their size shows little, and it's their changes between members that test them. The runs have a frozen core, and on our test molecules r²SCAN's 2p shifts of Al, Si, P and S were on average 6 to 7% larger than all-electron PySCF's, by up to 0.6 eV, and some metals' were off by as large a share or more. A small shift whose initial- and final-state parts nearly cancel can be off by a larger one. A member with unlike atoms of an element gives the sort that its note names. Unless the quantity names an element, that atom can be of another element from one member to the next, as the one that binds comes first. Outside metals each face has its own zero, its vacuum level, so a change of binding energy between faces includes that of their potentials, and spectra wouldn't show it as it stands. Members can differ in their site and coverage, and their own records have the known errors."], "members": [{"member": "bare Ru(0001)", "note": "3d5/2 of surface Ru bonded to 9 Ru, and to Cl and W of the species; its sort is unchecked against measurements", "r²SCAN": -0.22, "RPBE": -0.19, "PBEsol": -0.17}, {"member": "Ru(0001), with a quarter layer of O in hcp hollows (2×2)", "note": "3d5/2 of surface Ru bonded to O and 9 Ru, and to Cl of the species; its sort is unchecked against measurements", "r²SCAN": 0.14, "RPBE": 0.12, "PBEsol": 0.13}], "agreement": {"margin": 0.1, "all methods": {"on_each_member's_sign": {"agree": 2, "disagree": 0}, "on_each_pair's_order": {"agree": 1, "disagree": 0}}, "RPBE against r²SCAN": {"on_each_member's_sign": {"agree": 2, "disagree": 0}, "on_each_pair's_order": {"agree": 1, "disagree": 0}, "mean_difference": 0.005, "mean_absolute_difference_as_percent_of_the_mean_size": 13.9, "mean_absolute_difference_in_changes_between_members_as_percent_of_their_mean_size": 13.9}, "PBEsol against r²SCAN": {"on_each_member's_sign": {"agree": 2, "disagree": 0}, "on_each_pair's_order": {"agree": 1, "disagree": 0}, "mean_difference": 0.02, "mean_absolute_difference_as_percent_of_the_mean_size": 16.7, "mean_absolute_difference_in_changes_between_members_as_percent_of_their_mean_size": 16.7}}}]}